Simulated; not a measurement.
{"title": "Ligand's removal by a hydrogen atom, on α-cristobalite SiO₂(101) with 4.9 single silanols per nm²: first ZrCl₄ binds at O–H and loses Cl as HCl; and in this step an H atom takes the grafted group's Cl, as HCl", "sort": "ligand's removal by a hydrogen atom", "process": "Steps of this sort occur in a plasma's half-cycle of atomic layer deposition. These molecules and this surface are one of many combinations that were calculated for comparison, and need not be a working process.", "equation": "O–ZrCl₃* + H → O–ZrCl₂* + HCl", "notation": "A star marks what is bound to the surface. The atoms before a grafted atom count the surface's hydrogens that its ligands have taken, and it may be bonded to more.", "surface": "α-cristobalite SiO₂(101) with 4.9 single silanols per nm², carrying the product of O–H* + ZrCl₄ → O–ZrCl₃* + HCl. Its Zr atom is bonded to one O and one OH of the face's own", "molecules": ["ZrCl₄, zirconium tetrachloride", "H, hydrogen atom", "HCl, hydrogen chloride"], "series": [{"series": "on α-cristobalite SiO₂(101) with 4.9 single silanols per nm²: first MCl₄ binds at O–H and loses Cl as HCl; and in this step an H atom takes the grafted group's Cl, as HCl", "what_changes": "the central atom M", "here": "Zr"}, {"series": "on α-cristobalite SiO₂(101) with 4.9 single silanols per nm²: first ZrL₄ binds at O–H and loses L as HL; and in this step an H atom takes the grafted group's L, as HL", "what_changes": "the ligand L", "here": "Cl"}], "method": {"slab": "The slab was cut from the bulk crystal, with two sheets of tetrahedra. Its lowest layers are held at the bulk's places, and their cut bonds are capped with H. Its top was annealed with the learned potential PET-MAD-S 1.6, and r²SCAN+rVV10 then chose among several forms. The cell has r²SCAN+rVV10's own lattice constants. For this record DFT relaxed all but the 40 held atoms of the slab's 115 (ZrSi₃₂H₁₅O₆₄Cl₃), in a periodic cell of 12.86 by 12.86 Å at 99° (1.63 nm²) that is 25 Å high. Any DFT that went into making the slab beforehand, as for its lattice constants, was done in our DFT code, another plane-wave PAW code.", "dft": "Plane-wave PAW DFT in VASP 6.6.1, with a cutoff of 500 eV, the Γ point alone, Gaussian smearing of 0.01 eV and a dipole correction. Each gas is one molecule in a box, at the same cutoff. The PAW datasets are VASP's Cl_h, H_GW, O_GW_new, Si and Zr_sv_GW, whose projectors are applied in real space on slabs. Structures were converged on r²SCAN+rVV10's own forces, to 0.03 eV/Å unless a doubt says otherwise, by our optimiser, in which a learned potential only chooses the next point. Each energy is then a single point from a fresh start, with its total moment held at a whole number. Where a closed shell on a slab had orbitals that polarise easily, or a narrow gap, a start with opposed moments was tried too, and a triplet if that won, if the gap was narrow or, in r²SCAN+rVV10, if one atom had filled and empty levels close together. A molecule with a small gap was tried at other total moments. Other methods began from r²SCAN+rVV10's moments, and on a slab kept an open shell's total. The lowest state is given, and that search can miss a lower one. The values in HSE06-D3(BJ), rev-vdW-DF2 and RPBE are such single points on r²SCAN+rVV10's structures, and not those methods' own minima or saddles. RPBE has no dispersion term, so can put a state that dispersion binds, as it does a large adsorbed molecule, far too high. Short launches in RPBE start each run, seed its spins, and print the charges of r²SCAN+rVV10's orbitals, which they then hold still. Their energies and forces, of which VASP can warn, aren't used.", "search": "The radical was set down by rule at the 2 most open sites, and the path was sought in DFT from there, with no wider search. Each saddle has a negative curvature in DFT, and was followed down on both sides. Another path, or another reaction altogether, may exist.", "zero_point_terms": "They are harmonic, from the vibrations of 8 atoms at and around the reacting bonds, with all the others held. Each is for r²SCAN+rVV10's own states, and needn't suit a method whose value is between others. DFT's are from central differences of 0.03 Å, which soften the turning of an X–H, so that a free H₂'s or HF's reads up to about 200i cm⁻¹. "}, "known_errors": ["This sort of step hasn't been checked against measurements. Where 17 of our saddles' energies from the gas were set against experiments, mostly for small molecules on silicon and metals, r²SCAN+rVV10 was off by 0.38 eV on average (70% of their mean size), and too low in 16. On the same structures the error was 0.30 eV (55%) in rev-vdW-DF2, 0.28 eV (51%) in RPBE. These checks, and any counts of repeated searches, are from calculations in our DFT code, another code. On our DFT code's structures for 81 cases, VASP's barriers and energies differed from that code's by a mean 0.016 eV in r²SCAN+rVV10 (1.4% of their mean size), by 0.009 eV or less in HSE06-D3(BJ) and RPBE (under 1%), and by 0.031 eV in rev-vdW-DF2 (3%). In the 38 quickest of 64 cases that were repeated whole, r²SCAN+rVV10's values differed by a median 0.013 eV (1%). But three of those searches ended with another path or site, and had values up to fourfold, or 1.5 eV, apart.", "In our DFT code, a finer k-mesh moved barriers and reaction energies by under 0.01 eV on average (under 1%), and by 0.17 eV at most.", "Energies are electronic ones, extrapolated to no smearing, with no zero-point, thermal or entropy terms and no spin–orbit coupling. They hold for this slab and coverage, and the slab's size wasn't varied for this case."], "reacting_bonds": {"site_and_mechanism": "at the ligand's Cl", "bonds_to_form": ["H116–Cl113"], "bonds_free_to_break_or_stay": ["Zr112–Cl113"]}, "outcome": "One saddle was found on the path. The path's largest rise is from the path's end to the products apart.", "values": [{"quantity": "barrier", "definition": "The energy of the saddle less that of the path's start.", "eV": {"r²SCAN+rVV10": 0.18, "HSE06-D3(BJ)": 0.29, "rev-vdW-DF2": 0.07, "RPBE": 0.19}, "agreement": "The slab's 3 methods with dispersion span 0.22 eV, or 122% of r²SCAN+rVV10's value.", "zero_point_term_to_add_eV": {"r²SCAN+rVV10": 0.01}}, {"quantity": "saddle's energy from the gas", "definition": "The energy of the saddle less that of the reactants apart. It's negative where the saddle lies below the gas's level.", "eV": {"r²SCAN+rVV10": 0.14, "HSE06-D3(BJ)": 0.28, "rev-vdW-DF2": 0.03, "RPBE": 0.23}, "agreement": "The slab's 3 methods with dispersion agree on the sign, and span 0.25 eV, or 179% of r²SCAN+rVV10's value. RPBE, without dispersion, has the same sign as r²SCAN+rVV10.", "zero_point_term_to_add_eV": {"r²SCAN+rVV10": 0.03}}, {"quantity": "reverse barrier", "definition": "The energy of the saddle less that of the path's end.", "eV": {"r²SCAN+rVV10": 0.27, "HSE06-D3(BJ)": 0.51, "rev-vdW-DF2": 0.23, "RPBE": 0.31}, "agreement": "The slab's 3 methods with dispersion span 0.28 eV, or 104% of r²SCAN+rVV10's value.", "zero_point_term_to_add_eV": {"r²SCAN+rVV10": -0.15}}, {"quantity": "largest rise", "definition": "Each method's own largest rise from one state to a later one, between the reactants and the products, among the states that it calculated. In r²SCAN+rVV10 it's from the path's end to the products apart.", "eV": {"r²SCAN+rVV10": 0.59, "HSE06-D3(BJ)": 0.56, "rev-vdW-DF2": 0.55, "RPBE": 0.23}, "agreement": "The slab's 3 methods with dispersion span 0.04 eV, or 7% of r²SCAN+rVV10's value.", "zero_point_term_to_add_eV": {"r²SCAN+rVV10": -0.04}}, {"quantity": "adsorption energy", "definition": "The energy of the path's start less that of the reactants apart. It's negative where the gas binds, before it reacts. That state is only where the aimed path led, and no other place was searched.", "eV": {"r²SCAN+rVV10": -0.04, "HSE06-D3(BJ)": -0.02, "rev-vdW-DF2": -0.04, "RPBE": 0.04}, "agreement": "The slab's 3 methods with dispersion agree on the sign, and span 0.02 eV. RPBE, without dispersion, has the opposite sign to r²SCAN+rVV10.", "zero_point_term_to_add_eV": {"r²SCAN+rVV10": 0.02}}, {"quantity": "reaction energy", "definition": "The energy of the products apart less that of the reactants apart. It's negative where the step releases energy. The surface after was relaxed from this path's end, and may not be in its lowest form.", "eV": {"r²SCAN+rVV10": 0.45, "HSE06-D3(BJ)": 0.32, "rev-vdW-DF2": 0.36, "RPBE": 0.09}, "agreement": "The slab's 3 methods with dispersion agree on the sign, and span 0.13 eV, or 29% of r²SCAN+rVV10's value. RPBE, without dispersion, has the same sign as r²SCAN+rVV10.", "zero_point_term_to_add_eV": {"r²SCAN+rVV10": 0.14}}, {"quantity": "reaction energy before anything leaves", "definition": "The energy of the path's end less that of the reactants apart.", "eV": {"r²SCAN+rVV10": -0.14, "HSE06-D3(BJ)": -0.23, "rev-vdW-DF2": -0.19, "RPBE": -0.08}, "agreement": "The slab's 3 methods with dispersion agree on the sign, and span 0.09 eV, or 64% of r²SCAN+rVV10's value. RPBE, without dispersion, has the same sign as r²SCAN+rVV10.", "zero_point_term_to_add_eV": {"r²SCAN+rVV10": 0.18}}, {"quantity": "desorption energy of what leaves", "definition": "The energy of the products apart less that of the path's end. It includes the surface's relaxation afterwards, and no barrier to it was searched for.", "eV": {"r²SCAN+rVV10": 0.59, "HSE06-D3(BJ)": 0.56, "rev-vdW-DF2": 0.55, "RPBE": 0.18}, "agreement": "The slab's 3 methods with dispersion agree on the sign, and span 0.04 eV, or 7% of r²SCAN+rVV10's value. RPBE, without dispersion, has the same sign as r²SCAN+rVV10.", "zero_point_term_to_add_eV": {"r²SCAN+rVV10": -0.04}}], "rate_constants": {"about": "log₁₀ of rates in s⁻¹ over one saddle at one site, by harmonic transition-state theory. Each takes its method's energies, and r²SCAN+rVV10's quantum vibrations of the atoms that the zero-point terms cover, with those under 50 cm⁻¹ raised to that. The spread is that of the methods with dispersion. It isn't the whole error, since tunnelling, other paths, anharmonic motion and the other atoms' entropy are left out. None is given where a barrier is too low for the theory, or from a molecule that the method binds by under 3kT. They haven't been checked against measurements, and aren't rates of growth or etching.", "tables": [{"of": "From the gas over the saddle. It's for a free site and an ideal gas at 1 Torr, and holds while adsorbed molecules mostly desorb again. None is given where they would mostly fill the site. The products lie above this saddle, so the whole step can be far slower.", "rates": [{"celsius": 100, "log10_per_second": {"r²SCAN+rVV10": 3.4, "HSE06-D3(BJ)": 1.4, "rev-vdW-DF2": 4.7, "RPBE": 2.1}, "spread_in_decades": 3.3}, {"celsius": 200, "log10_per_second": {"r²SCAN+rVV10": 3.8, "HSE06-D3(BJ)": 2.3, "rev-vdW-DF2": 4.9, "RPBE": 2.8}, "spread_in_decades": 2.6}, {"celsius": 300, "log10_per_second": {"r²SCAN+rVV10": 4.1, "HSE06-D3(BJ)": 2.9, "rev-vdW-DF2": 5.0, "RPBE": 3.3}, "spread_in_decades": 2.1}, {"celsius": 400, "log10_per_second": {"r²SCAN+rVV10": 4.3, "HSE06-D3(BJ)": 3.3, "rev-vdW-DF2": 5.1, "RPBE": 3.7}, "spread_in_decades": 1.8}]}, {"of": "Backwards from the path's end over the saddle. The molecule can desorb instead, so this doesn't rank gases by how readily they react.", "rates": [{"celsius": 100, "log10_per_second": {"r²SCAN+rVV10": 10.9, "HSE06-D3(BJ)": 7.6, "rev-vdW-DF2": 11.5, "RPBE": 10.3}, "spread_in_decades": 3.9}, {"celsius": 200, "log10_per_second": {"r²SCAN+rVV10": 11.3, "HSE06-D3(BJ)": 8.8, "rev-vdW-DF2": 11.8, "RPBE": 10.9}, "spread_in_decades": 3.0}, {"celsius": 300, "log10_per_second": {"r²SCAN+rVV10": 11.6, "HSE06-D3(BJ)": 9.5, "rev-vdW-DF2": 12.0, "RPBE": null}, "spread_in_decades": 2.5}, {"celsius": 400, "log10_per_second": {"r²SCAN+rVV10": 11.8, "HSE06-D3(BJ)": 10.0, "rev-vdW-DF2": 12.2, "RPBE": null}, "spread_in_decades": 2.2}]}]}, "notes": ["A separate search over sites and conformers found no product of this equation alone that lies more than 0.05 eV below this path's.", "HSE06-D3(BJ)'s exact exchange is on VASP's coarser grid (PRECFOCK = Fast). "], "states": {"about": "All of these are r²SCAN+rVV10's, unless a key names another method. An atom's number is its place in the cell, and a bonded neighbour is any atom within about 1.3 times the sum of the covalent radii, which at a saddle can be a mere contact. Energies count from the surface before the step, with any arriving gas far away. An imaginary wavenumber is from DFT's curvature along a direction that the optimiser's model gave, so its size is roughly a lower limit. Stiff vibrations are the harmonic ones above 1300 cm⁻¹, of the atoms around the reacting bonds alone. An atom's moment is that within its Voronoi cell. A slab's gap and edges are those of the whole thin slab at its k-points, surface states and underside included, so they aren't the material's own. Where a molecule has no bound empty level, its LUMO is a state of its box. The dipole is the whole cell's, and is positive where its positive end is on top. Bader's charges are from VASP's smooth valence density, in basins that critic2 found, and in tests lay up to 0.23 e from those of our DFT code (about 6% of Si's, and 10% of H's). ", "in_order": [{"state": "the surface before the step", "is": "a minimum", "lengths_Å": {"Zr112–Cl113": 2.35}, "stiff_vibrations_per_cm": [3560], "bonded_neighbours_Å": {"Zr112": "O98 1.93, O104 2.39, Cl113 2.35, Cl114 2.38, Cl115 2.41", "Cl113": "Zr112 2.35"}, "bader_charges_e": {"Zr112": 2.49, "Cl113": -0.6}, "gap_eV": {"r²SCAN+rVV10": 4.81, "HSE06-D3(BJ)": 5.75}, "band_edges_from_the_vacuum_eV": {"r²SCAN+rVV10": {"highest_filled": -8.28, "lowest_empty": -3.47}, "HSE06-D3(BJ)": {"highest_filled": -8.9, "lowest_empty": -3.15}}, "dipole_e_Å": -0.46}, {"state": "the arriving gas", "is": "an atom of H", "bonded_neighbours_Å": {"H116": "none"}, "bader_charges_e": {"H116": 0.0}, "moments_muB": {"molecule": 1.0, "H116": 1.0}}, {"state": "the path's start", "is": "a minimum", "energy_eV": -0.04, "lengths_Å": {"H116–Cl113": 3.03, "Zr112–Cl113": 2.35}, "stiff_vibrations_per_cm": [3570], "bonded_neighbours_Å": {"Zr112": "O98 1.93, O104 2.39, Cl113 2.35, Cl114 2.38, Cl115 2.41", "Cl113": "Zr112 2.35", "H116": "none"}, "bader_charges_e": {"Zr112": 2.49, "Cl113": -0.6, "H116": 0.0}, "moments_muB": {"cell": 1.0, "H116": 0.97}, "gap_eV": {"r²SCAN+rVV10": 4.06, "HSE06-D3(BJ)": 5.07}, "dipole_e_Å": -0.47}, {"state": "the saddle", "is": "a saddle", "energy_eV": 0.14, "lengths_Å": {"H116–Cl113": 1.73, "Zr112–Cl113": 2.39}, "angles_deg": {"Zr112–Cl113–H116": 114}, "imaginary_wavenumber_per_cm": 782, "stiff_vibrations_per_cm": [3548], "bonded_neighbours_Å": {"Zr112": "O98 1.93, O104 2.34, Cl113 2.39, Cl114 2.40, Cl115 2.42", "Cl113": "Zr112 2.39", "H116": "none"}, "bader_charges_e": {"Zr112": 2.4, "Cl113": -0.52, "H116": 0.05}, "moments_muB": {"cell": 1.0, "H116": 0.6, "Zr112": 0.24, "Cl113": 0.11}, "gap_eV": {"r²SCAN+rVV10": 1.77, "HSE06-D3(BJ)": 2.33}, "dipole_e_Å": -0.46}, {"state": "the path's end", "is": "a minimum", "energy_eV": -0.14, "lengths_Å": {"H116–Cl113": 1.31, "Zr112–Cl113": 2.62}, "stiff_vibrations_per_cm": [2485, 3532], "bonded_neighbours_Å": {"Zr112": "O98 1.95, O104 2.29, Cl115 2.46, Cl114 2.47, Cl113 2.62", "Cl113": "H116 1.31, Zr112 2.62", "H116": "Cl113 1.31"}, "bader_charges_e": {"Zr112": 2.11, "Cl113": -0.35, "H116": 0.33}, "moments_muB": {"cell": 1.0, "Zr112": 0.74}, "gap_eV": {"r²SCAN+rVV10": 1.54, "HSE06-D3(BJ)": 2.52}, "dipole_e_Å": -0.08}, {"state": "the surface after the step", "is": "a minimum", "stiff_vibrations_per_cm": [3547], "bonded_neighbours_Å": {"Zr112": "O98 1.95, O104 2.26, Cl115 2.39, Cl114 2.45"}, "bader_charges_e": {"Zr112": 2.06}, "moments_muB": {"cell": 1.0, "Zr112": 0.81}, "gap_eV": {"r²SCAN+rVV10": 1.53, "HSE06-D3(BJ)": 2.52}, "band_edges_from_the_vacuum_eV": {"r²SCAN+rVV10": {"highest_filled": -4.38, "lowest_empty": -2.86}, "HSE06-D3(BJ)": {"highest_filled": -4.94, "lowest_empty": -2.42}}, "dipole_e_Å": -0.39}, {"state": "the leaving gas", "is": "a molecule of HCl", "lengths_Å": {"H116–Cl113": 1.28}, "stiff_vibrations_per_cm": [2977], "bonded_neighbours_Å": {"Cl113": "H116 1.28", "H116": "Cl113 1.28"}, "bader_charges_e": {"Cl113": -0.3, "H116": 0.3}, "homo_lumo_gap_eV": {"r²SCAN+rVV10": 7.79, "HSE06-D3(BJ)": 8.3}}]}, "structures": {"about": "Positions in Å of the reacting groups and the atoms that hold them, with the vacuum along +z. The slab is periodic in its plane, so two bonded atoms may be printed a cell apart. The minima and saddles are r²SCAN+rVV10's.", "the path's start": "O98 1.63 11.21 13.82; O104 4.69 11.39 14.11; Zr112 2.69 11.56 15.40; Cl113 0.95 11.85 16.95; Cl114 3.59 9.55 16.32; Cl115 3.58 13.78 15.67; H116 1.33 9.24 18.44", "the saddle": "O98 1.61 11.19 13.84; O104 4.71 11.38 14.11; Zr112 2.74 11.52 15.37; Cl113 1.03 11.67 17.03; Cl114 3.59 9.50 16.33; Cl115 3.56 13.77 15.72; H116 0.94 10.28 18.07", "the path's end": "O98 1.51 11.17 13.83; O104 4.73 11.38 14.10; Zr112 2.77 11.46 15.29; Cl113 0.99 11.36 17.21; Cl114 3.46 9.33 16.32; Cl115 3.47 13.73 15.91; H116 1.29 10.16 17.65"}, "run_times": ["search for the lowest product with the learned potential PET-MAD and D3(BJ), 2 runs (116 to 117 atoms): 443 to 646 s each on 16 vCPUs (AMD EPYC).", "first guesses at the step's saddles with the learned potential PET-MAD and D3(BJ) (117 atoms): 393 s on 16 vCPUs (AMD EPYC).", "relaxations with a learned potential, and not DFT (115 atoms): 38 s on one shared H100.", "checks of the proposed structures with the learned potential PET-MAD and D3(BJ) (117 atoms): 44 s on 8 vCPUs (AMD EPYC).", "r²SCAN+rVV10 relaxation in VASP, with the learned potential PET-MAD choosing the steps, 9 runs (112 to 115 atoms): 310 to 2,850 s each on 32 vCPUs (AMD EPYC, Intel Xeon).", "r²SCAN+rVV10 single point in VASP, after a rough start in RPBE, 12 runs (112 to 116 atoms): 289 to 1,258 s each on 32 vCPUs (AMD EPYC, Intel Xeon).", "r²SCAN+rVV10 relaxation of a molecule in VASP, with the learned potential PET-MAD choosing the steps, 3 runs (1 to 5 atoms): 83 to 318 s each on 8 vCPUs (AMD EPYC, Intel Xeon).", "r²SCAN+rVV10 single point of a molecule in VASP, after a rough start in RPBE, 3 runs (1 to 5 atoms): 117 to 165 s each on 8 vCPUs (AMD EPYC, Intel Xeon).", "r²SCAN+rVV10 search for saddles and their ends in VASP, with the learned potential PET-MAD choosing the steps (116 atoms): 8,724 s on 32 vCPUs (AMD EPYC).", "rev-vdW-DF2 single point of a molecule in VASP, after a rough start in RPBE, 2 runs (1 to 2 atoms): 43 to 63 s each on 8 vCPUs (AMD EPYC, Intel Xeon).", "RPBE single point of a molecule in VASP, after a rough start in RPBE, 2 runs (1 to 2 atoms): 23 to 33 s each on 8 vCPUs (AMD EPYC, Intel Xeon).", "HSE06-D3(BJ) single point of a molecule in VASP, after a rough start in RPBE, 2 runs (1 to 2 atoms): 34 to 40 s each on 8 vCPUs (AMD EPYC, Intel Xeon).", "rev-vdW-DF2 single point in VASP, after a rough start in RPBE, 5 runs (114 to 116 atoms): 357 to 993 s each on 16 vCPUs (AMD EPYC).", "RPBE single point in VASP, after a rough start in RPBE, 5 runs (114 to 116 atoms): 269 to 413 s each on 16 vCPUs (AMD EPYC, Intel Xeon).", "HSE06-D3(BJ) single point in VASP, after a rough start in RPBE, 5 runs (114 to 116 atoms): 854 to 2,198 s each on 32 vCPUs (AMD EPYC, Intel Xeon).", "r²SCAN+rVV10 force constants by finite differences in VASP, 5 runs (114 to 116 atoms): 2,651 to 8,017 s each on 32 vCPUs (AMD EPYC, Intel Xeon).", "r²SCAN+rVV10 force constants by finite differences in VASP, 2 runs (1 to 2 atoms): 282 to 332 s each on 8 vCPUs (AMD EPYC)."]}